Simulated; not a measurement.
{"material": "amorphous SiO₂/largely crystalline HfO₂ with an oxide layer of 50% Li and 50% U", "family": "dipole layers between amorphous silica and largely crystalline hafnia", "design": {"dopant": "Li", "codopant": "U", "share": 50}, "added_cations_1e14_per_cm2": {"Li": 3.63, "U": 3.63}, "method": "Learned potentials made this structure. NEP89 quenched the two films, and PET-MAD relaxed them, and then, with every mass set to 25 u, melted the middle of the stack at 5000 K, held it at 3200 K for 4.5 ps, cooled it to 1400 K in 9 ps and then to 100 K, and relaxed it. r²SCAN at 500 eV (PAW, Γ point, dipole correction) then relaxed it for up to 12 steps, towards 0.12 eV/Å. Atoms tagged 0 stayed where the potentials put them, and those tagged 2 moved as one body. The undoped stacks' and crystalline oxides' values were calculated beforehand in the DFT code, with the same PAW files. A threshold shift is the vacuum step of a blank, which is the same stack with a layer of HfO₂, less this stack's.", "check_against_measurements": "This method missed its check: for six elements, differences between mean shifts were 0.32 V off, where 0.25 was allowed and predicting no change gives 0.44. That supports a large change's direction, and not its size. The other quantities are unchecked. No measured shift was compared for Li. No measured shift was compared for U.", "limits": "There is no silicon channel, gate metal or fixed charge, and the layer was put at the interface by hand. The potentials have no explicit long-range electrostatics. PET-MAD's energies favour large dipoles more than r²SCAN's do, so it probably exaggerates differences between layers. The slab's free faces can set its gap. The melt's height is fixed by an assumed volume for each oxide, which the added thickness mostly repeats.", "note": "This is one small glass. Its step scatters from glass to glass by 0.6 to 1.2 V, depending on the layer, so only the mean of many is a prediction. A state's shares are as the DFT code divides it among the atoms, and another division would give other shares.", "zero_of_the_shifts": "The blank only adds HfO₂ to HfO₂, which should shift nothing, yet its vacuum step lies 0.26 ± 0.05 V from that of the stack with no layer, for an unknown cause. So the zero of these shifts is unsure by about that much, and those from the blank were mostly more negative than the measured ones.", "threshold_shift_of_all_cells_V": {"mean": -0.603, "standard_error": 0.077, "cells": 122, "mean_from_the_stack_with_no_layer": -0.338}, "r2SCAN": {"vacuum_step_hafnia_less_silica_eV": -0.815, "slab_gap_eV": 1.507, "highest_filled_state_shares": {"O": 0.95, "Si": 0.02, "Hf": 0.02, "Li": 0.0, "U": 0.01}, "lowest_empty_state_shares": {"O": 0.11, "Si": 0.0, "Hf": 0.01, "Li": 0.0, "U": 0.88}, "threshold_shift_V": -0.356, "largest_force_left_eV_per_angstrom": 0.352, "dopants": {"Li": {"effective_coordination_number": 3.46, "oxygen_bond_angstrom": 1.962, "share_of_its_oxygens_on_Si": 0.5, "share_of_its_oxygens_on_Hf": 0.62}, "U": {"effective_coordination_number": 4.47, "oxygen_bond_angstrom": 2.031, "share_of_its_oxygens_on_Si": 0.16, "share_of_its_oxygens_on_Hf": 0.68}}, "Si_O_Si_bridges": 43, "oxygens_on_one_Si": 10, "O_O_bonds": 0}, "structure_from_the_learned_potentials": {"cell_angstrom": [10.5, 10.5, 29.0], "elements": "O O O O O Si Si O O O O O O O Si O O Si O O O Si Si Si Si O O Si O O O Si O Si O O O O O O O Si O O O Si O Si O O Si Si O O Si O Si O O Si Si O O O Si O Si O O Si O Si Hf Hf Hf Hf Hf O O O O Hf O O Hf O Hf Hf Hf O O O O Hf O Hf O O O O O O O O O O O O O O O Hf Hf O Hf O Hf O O O Hf O Hf O O O O Hf O Hf O Hf Hf Hf O O O O O O O O O Hf O O O O O Li Li Li Li U U U O U O O O O O O O O", "tags": "1110111100111110000111101000101100000110110110000100000100101100011000012121212121222121221112221112222122112112122122121111221111112122122122111111111111111111111111", "positions_angstrom": [[2.488, 9.941, 10.559], [2.611, 7.388, 10.422], [2.243, 4.778, 10.088], [6.349, 4.383, 5.817], [6.824, 8.785, 9.512], [3.105, 5.911, 10.902], [2.931, 4.312, 13.281], [4.655, 5.575, 10.583], [3.03, 7.819, 6.169], [0.044, 4.913, 8.547], [10.223, 0.413, 9.88], [4.149, 3.515, 12.507], [9.675, 1.935, 12.188], [6.42, 3.55, 9.905], [2.068, 0.565, 11.634], [4.617, 9.996, 6.338], [5.6, 1.878, 5.823], [1.66, 4.864, 8.604], [2.139, 3.711, 7.571], [3.736, 4.985, 17.702], [7.684, 8.197, 12.118], [4.561, 2.111, 11.896], [2.484, 8.729, 9.512], [7.954, 4.515, 6.081], [6.193, 5.197, 10.267], [3.749, 8.804, 8.518], [10.024, 2.492, 7.503], [2.183, 3.877, 5.95], [9.776, 5.134, 12.323], [4.959, 3.397, 7.896], [5.814, 2.063, 17.329], [8.236, 5.275, 12.78], [3.728, 3.622, 5.521], [8.817, 10.15, 6.217], [9.662, 0.844, 5.486], [1.021, 2.878, 5.355], [1.15, 9.013, 8.516], [6.118, 1.794, 12.325], [6.567, 6.216, 9.087], [2.187, 6.271, 8.008], [7.144, 5.39, 11.557], [6.953, 0.407, 12.636], [5.723, 0.973, 8.296], [9.335, 8.611, 10.033], [4.438, 2.027, 10.271], [6.803, 7.678, 8.368], [1.872, 5.429, 5.542], [10.202, 9.527, 9.0], [5.679, 7.827, 7.199], [7.572, 0.058, 11.153], [5.149, 3.364, 6.269], [10.038, 2.383, 5.875], [9.385, 9.998, 7.718], [8.171, 4.303, 7.697], [5.798, 0.552, 6.714], [3.493, 0.963, 12.368], [9.48, 3.697, 8.445], [8.848, 3.365, 5.335], [1.429, 1.876, 10.898], [4.233, 8.568, 7.004], [7.893, 8.992, 10.749], [9.429, 2.971, 9.9], [7.244, 10.468, 6.334], [8.555, 5.945, 5.565], [9.135, 7.288, 6.284], [10.307, 1.943, 14.948], [5.447, 2.434, 9.088], [8.223, 7.359, 7.643], [0.26, 7.228, 6.462], [1.817, 6.752, 6.497], [8.934, 8.699, 5.482], [10.295, 1.798, 10.7], [0.903, 1.347, 23.229], [4.647, 8.557, 19.417], [3.498, 3.098, 22.144], [2.924, 1.36, 19.016], [8.746, 6.597, 22.121], [8.64, 3.099, 19.973], [2.381, 4.846, 21.848], [10.388, 6.209, 17.849], [7.626, 4.848, 21.836], [9.897, 4.821, 19.324], [4.868, 3.102, 23.617], [7.31, 10.092, 23.654], [6.162, 1.346, 23.24], [1.126, 0.666, 18.757], [3.498, 6.599, 22.141], [7.409, 3.038, 18.24], [8.744, 10.097, 22.12], [2.055, 3.095, 23.665], [3.71, 9.487, 15.297], [5.884, 9.907, 13.325], [4.236, 7.828, 17.532], [6.163, 4.847, 23.237], [10.113, 3.097, 23.596], [0.907, 4.845, 23.231], [0.702, 3.298, 19.294], [6.239, 9.676, 19.016], [2.854, 5.74, 12.483], [4.908, 1.354, 21.658], [4.908, 8.348, 21.657], [7.312, 6.597, 23.652], [2.053, 6.598, 23.658], [3.525, 10.113, 20.069], [7.627, 8.347, 21.833], [10.155, 1.351, 21.639], [6.187, 4.441, 18.851], [1.064, 7.414, 15.738], [10.156, 8.351, 21.641], [3.382, 3.122, 20.004], [5.819, 4.735, 16.118], [6.164, 8.345, 23.236], [7.946, 9.844, 18.086], [7.311, 3.098, 23.654], [0.907, 8.348, 23.228], [1.076, 6.097, 19.813], [3.496, 10.1, 22.14], [4.867, 10.1, 23.612], [7.641, 6.923, 16.468], [2.052, 10.098, 23.661], [4.137, 3.374, 16.237], [8.93, 6.57, 20.023], [2.718, 4.982, 19.426], [8.69, 4.333, 17.647], [10.114, 6.598, 23.595], [4.867, 6.599, 23.617], [3.715, 6.61, 20.036], [5.187, 0.392, 16.329], [8.608, 1.274, 18.042], [10.119, 3.507, 13.595], [8.028, 3.794, 13.431], [10.381, 7.869, 19.411], [8.744, 3.098, 22.121], [10.042, 1.465, 19.534], [2.38, 1.35, 21.846], [10.155, 4.846, 21.643], [2.753, 2.407, 17.287], [2.382, 8.351, 21.847], [4.906, 4.852, 21.658], [0.99, 10.189, 15.764], [10.111, 10.103, 23.594], [7.626, 1.347, 21.842], [9.176, 8.747, 14.718], [10.189, 0.182, 14.162], [1.554, 3.521, 13.186], [4.505, 1.716, 15.093], [10.191, 4.953, 15.187], [1.597, 8.452, 18.329], [6.928, 9.845, 16.273], [1.144, 1.655, 16.334], [7.705, 2.932, 11.714], [4.085, 10.231, 13.635], [6.208, 5.391, 20.378], [5.794, 6.058, 17.459], [7.263, 8.351, 14.325], [9.679, 6.625, 16.012], [8.143, 6.391, 13.973], [2.396, 8.907, 16.614], [1.094, 10.455, 12.771], [5.653, 7.58, 14.592], [9.176, 10.035, 19.917], [3.742, 10.484, 17.651], [6.19, 7.035, 19.045], [9.362, 8.49, 17.762], [3.332, 4.452, 14.83], [8.165, 0.329, 13.699]]}, "structure_after_r2SCAN": {"cell_angstrom": [10.5, 10.5, 29.0], "elements": "O O O O O Si Si O O O O O O O Si O O Si O O O Si Si Si Si O O Si O O O Si O Si O O O O O O O Si O O O Si O Si O O Si Si O O Si O Si O O Si Si O O O Si O Si O O Si O Si Hf Hf Hf Hf Hf O O O O Hf O O Hf O Hf Hf Hf O O O O Hf O Hf O O O O O O O O O O O O O O O Hf Hf O Hf O Hf O O O Hf O Hf O O O O Hf O Hf O Hf Hf Hf O O O O O O O O O Hf O O O O O Li Li Li Li U U U O U O O O O O O O O", "tags": "1110111100111110000111101000101100000110110110000100000100101100011000012121212121222121221112221112222122112112122122121111221111112122122122111111111111111111111111", "positions_angstrom": [[2.496, 9.928, 10.553], [2.6, 7.39, 10.408], [2.231, 4.768, 10.09], [6.349, 4.383, 5.817], [6.812, 8.814, 9.48], [3.092, 5.913, 10.876], [2.945, 4.354, 13.249], [4.635, 5.587, 10.541], [3.03, 7.819, 6.169], [0.044, 4.913, 8.547], [10.232, 0.412, 9.857], [4.085, 3.519, 12.416], [9.668, 1.866, 12.154], [6.399, 3.543, 9.902], [2.032, 0.56, 11.608], [4.617, 9.996, 6.338], [5.6, 1.878, 5.823], [1.66, 4.864, 8.604], [2.139, 3.711, 7.571], [3.584, 4.81, 17.544], [7.662, 8.176, 12.05], [4.49, 2.085, 11.88], [2.478, 8.726, 9.496], [7.954, 4.515, 6.081], [6.168, 5.19, 10.251], [3.749, 8.804, 8.518], [10.024, 2.492, 7.503], [2.183, 3.877, 5.95], [9.741, 5.071, 12.245], [4.959, 3.397, 7.896], [5.519, 1.794, 17.179], [8.215, 5.185, 12.734], [3.728, 3.622, 5.521], [8.817, 10.15, 6.217], [9.662, 0.844, 5.486], [1.021, 2.878, 5.355], [1.15, 9.013, 8.516], [6.065, 1.811, 12.254], [6.584, 6.224, 9.101], [2.187, 6.271, 8.008], [7.092, 5.37, 11.565], [6.87, 0.425, 12.592], [5.723, 0.973, 8.296], [9.331, 8.62, 10.031], [4.389, 2.02, 10.246], [6.803, 7.678, 8.368], [1.872, 5.429, 5.542], [10.202, 9.527, 9.0], [5.679, 7.827, 7.199], [7.552, 0.063, 11.134], [5.149, 3.364, 6.269], [10.038, 2.383, 5.875], [9.385, 9.998, 7.718], [8.171, 4.303, 7.697], [5.798, 0.552, 6.714], [3.457, 0.909, 12.345], [9.48, 3.697, 8.445], [8.848, 3.365, 5.335], [1.42, 1.888, 10.873], [4.233, 8.568, 7.004], [7.88, 9.011, 10.707], [9.412, 2.964, 9.896], [7.244, 10.468, 6.334], [8.555, 5.945, 5.565], [9.135, 7.288, 6.284], [10.221, 1.893, 14.858], [5.42, 2.424, 9.087], [8.223, 7.359, 7.643], [0.26, 7.228, 6.462], [1.817, 6.752, 6.497], [8.934, 8.699, 5.482], [10.291, 1.79, 10.666], [0.628, 1.286, 22.938], [4.39, 8.415, 19.177], [3.222, 3.036, 21.853], [2.839, 1.237, 18.737], [8.47, 6.536, 21.829], [8.468, 3.071, 19.6], [2.106, 4.785, 21.557], [10.309, 6.168, 17.622], [7.351, 4.787, 21.545], [9.618, 4.835, 19.123], [4.593, 3.04, 23.326], [7.035, 10.031, 23.363], [5.887, 1.285, 22.949], [0.955, 0.799, 18.542], [3.223, 6.538, 21.85], [7.131, 3.011, 17.714], [8.468, 10.036, 21.828], [1.779, 3.034, 23.374], [3.495, 9.355, 14.922], [5.769, 9.911, 13.211], [4.176, 7.535, 17.253], [5.888, 4.786, 22.946], [9.837, 3.036, 23.304], [0.632, 4.784, 22.94], [0.598, 3.525, 18.927], [6.052, 9.451, 18.823], [2.846, 5.782, 12.459], [4.632, 1.292, 21.367], [4.633, 8.286, 21.366], [7.036, 6.536, 23.36], [1.778, 6.537, 23.366], [3.308, 10.018, 19.785], [7.352, 8.286, 21.542], [9.88, 1.29, 21.348], [6.047, 4.265, 18.741], [0.87, 7.402, 15.561], [9.88, 8.29, 21.35], [3.125, 3.022, 19.72], [5.934, 4.27, 16.225], [5.889, 8.284, 22.944], [7.683, 9.779, 17.842], [7.036, 3.037, 23.362], [0.631, 8.287, 22.937], [0.774, 6.148, 19.685], [3.221, 10.039, 21.849], [4.592, 10.039, 23.321], [7.259, 6.873, 16.312], [1.777, 10.037, 23.37], [4.088, 3.191, 16.043], [8.668, 6.57, 19.732], [2.317, 4.842, 19.192], [8.45, 4.506, 17.314], [9.838, 6.537, 23.304], [4.592, 6.538, 23.326], [3.375, 6.534, 19.735], [4.874, 0.186, 15.881], [8.357, 1.251, 17.721], [10.123, 3.431, 13.507], [8.012, 3.713, 13.386], [10.192, 7.867, 19.198], [8.469, 3.037, 21.83], [9.768, 1.421, 19.241], [2.104, 1.289, 21.554], [9.88, 4.785, 21.352], [2.669, 2.178, 16.966], [2.107, 8.29, 21.556], [4.63, 4.791, 21.367], [0.796, 10.121, 15.61], [9.836, 10.042, 23.303], [7.351, 1.286, 21.551], [8.983, 8.721, 14.626], [10.076, 0.14, 14.052], [1.564, 3.557, 13.212], [4.462, 1.717, 14.773], [10.135, 4.838, 15.116], [1.402, 8.436, 18.119], [6.653, 9.741, 16.044], [1.002, 1.488, 16.261], [7.608, 2.919, 11.616], [3.97, 9.549, 13.071], [6.001, 5.252, 20.208], [5.482, 5.867, 17.404], [7.138, 8.307, 14.196], [9.245, 6.292, 15.975], [8.126, 6.268, 13.981], [2.154, 8.685, 16.292], [1.031, 10.412, 12.691], [5.554, 7.48, 14.141], [8.972, 10.037, 19.605], [3.52, 10.169, 17.322], [5.898, 6.822, 19.024], [9.045, 8.361, 17.56], [3.431, 4.541, 14.76], [8.04, 0.368, 13.683]]}, "run_times": ["melt and quench of 2 cells with the learned potential PET-MAD, 64 runs (166 atoms): 2,204 to 5,526 s each on 4 vCPUs (AMD EPYC, Intel Xeon).", "r²SCAN relaxation, 127 runs (166 atoms): 460 to 5,782 s each on 16 vCPUs (AMD EPYC, Intel Xeon).", "HSE06 single point, 4 runs (166 atoms): 668 to 1,312 s each on 16 vCPUs (AMD EPYC, Intel Xeon)."]}